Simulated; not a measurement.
{"subject": "A step of wet etching: the Ge–O bond of GeF₃–OGe(OH)₃, attacked in water by F⁻, with 3 further water molecules", "context": "The cluster is a free molecule that stands for one site of GeO₂, with no lattice to hold it. The etchant is met in ammonium fluoride and buffered HF. Clusters and etchants are crossed systematically, so this needn't be a workable etch, and one step's rate isn't a film's etch rate.", "cluster_smiles": "[OH][Ge]([OH])([OH])[O:2][Ge:1]([F])([F])[F]", "etchant_smiles": "[F-:3]", "numbered_atoms": "1 is the centre, 2 leaves it, and 3 or an atom like it attacks. Protons on N, O, S and halogens are free to move, so the names are of the starting forms.", "total_charge": -1, "method": {"search": "A learned potential (OrbMol-v2), with a correction for the solvent that we fitted to DFT, searched at random for the complexes, intermediates and saddles, with protons passing directly or by way of the other molecules. It kept only paths on which the named etchant breaks the named bond, though a water may bind the centre too, and which leave the cluster's other bonds whole. So an attack by another of the molecules, on another bond or on a capping group may be faster. Most of that search ran on a quicker network that we taught to copy the potential, which then refined the lowest. All structures are closed shells, so no path by way of radicals, or of the solid's own electrons and holes, was searched.", "structures_and_vibrations": "B3LYP-D4 in PySCF, in a C-PCM continuum of water with SMD's radii (but at least 2 Å for metals), then converged the lowest candidates, followed each saddle downhill to both its ends by relaxations in short steps, and gave the vibrations, by differences of its forces. Its basis is def2-SVP on H to F, and def2-TZVP on heavier atoms without the main groups' f functions, with diffuse functions on N, chalcogens and halogens. Every structure, vibration and energy here is from DFT or beyond. ", "energies": "Final energies are single points by PySCF, in the def2-TZVPD basis with density fitting, in SMD's continuum of water at 25 °C, with SMD18's radii for Br and I and at least 2 Å for each metal. Elements past Kr have def2's scalar-relativistic core potentials, and there is no other relativity, no spin–orbit coupling and no counterpoise correction. The second continuum is C-PCM, with 1.2 times the van der Waals radii (1.32 Å for H, and at least 2.4 Å for metals) and no surface tensions. The values in a vacuum are on the same structures. There most ions with two or more negative charges don't bind their last electrons, which only the basis holds in. CCSD(T) is a composite estimate of its basis limit in a vacuum, with ωB97M-V's solvation energy added: Hartree–Fock in quadruple zeta, MP2's correlation extrapolated from triple and quadruple zeta (both by PySCF), and Psi4's DLPNO-CCSD(T) less its local MP2 in triple zeta, with its normal cut-offs, but for a tight one on pairs and looser ones on triples. The bases are jun-cc-pV(n+d)Z for H, B to F and Al to Cl, cc-pwCVnZ for the d block, and aug-cc-pwCVnZ less its highest diffuse shell for the heavier p block, with core potentials from Cu on. The d block's outer cores and the heavier p block's d shells are correlated, and other cores are frozen. On 14 small reactions of ours, the local approximation was 0.014 eV (0.6% of their mean size) from canonical CCSD(T) on average, and at most 0.04 eV (3%), and bound every complex a little too weakly.", "charges_and_bond_orders": "Charges, Wiberg's bond orders (both in intrinsic atomic orbitals) and frontier levels are ωB97M-V's in SMD. Atoms are numbered by their lines in that point's own structure, and angles are in degrees.", "free_energies": "A free energy adds to each method's energy the zero-point and thermal terms of a rigid rotor and harmonic oscillator, with Grimme's free-rotor entropy for soft modes, at 1 mol/L. Each state is the lowest arrangement that was found for it, with no symmetry number or entropy of conformers, so values are for one bond. Changes of conformer and of hydrogen bonds, the moves of protons away from an intermediate's centre or within the reactants' and products' complexes, and a metal's uptake of water are all taken to be fast.", "barriers_and_rates": "The barrier is the largest rise in free energy along the path, from the separate reactants, their complex, or any intermediate that is reached before that rise's top. B3LYP-D4, with estimated thermal terms, judges which minima off the path are so reached. But where such a minimum seemed deep enough to raise the barrier, and its way in lay within about 30 kJ/mol of that top, ωB97M-V at 25 °C settles it for all methods. Every method's barrier is along the path that is lowest by ωB97M-V, which needn't be its own lowest. Rates are Eyring's, with no tunnelling or recrossing. The continuum is that of pure water at 25 °C at every temperature, which is a rough stand-in for a hot or concentrated bath, and its own entropy is counted in the energy. Bringing molecules together costs a gas's entropy here, so a barrier from the separate reactants probably grows too fast with temperature, by roughly 15 kJ/mol in 100 K, and these rates give no reliable activation energy."}, "known_errors": "These calculations missed their check against measurements, in every method. On 31 measured rates of molecules in water, ωB97M-V's barriers are 13 kJ/mol (17%) off on average, which is over a hundredfold in rate. It orders 49 of 53 clearly different pairs of molecules' rates rightly, but its differences are about as far off as the measured ones are large. Against 19 etch rates of Si, Ge and their compounds, each taken as one site's barrier, it's 27 kJ/mol (30%) off, and orders only 16 of 21 clear pairs rightly, so it doesn't predict selectivities. Its 22 activation energies are 30 kJ/mol (51%) too low on average. No molecule tested an oxidation, fluoride's attack on Si, or any bond of Si or Ge but Si–O, and nothing tested HfO₂, ZrO₂, a low-k film or any III–V compound but AlN. In our own tests, three new searches in place of the one, with an earlier and less thorough way of following them up, moved 102 barriers by 4 kJ/mol (6%) on average, 13 of them by over 10, and by at most 26. Converging and vibrating the structures again in a triple-zeta basis on every atom moved 21 smaller cases' barriers by 1.2 kJ/mol (1.4%) on average, and by at most 4. The forces leave out the grid's response. Adding it, on a finer grid, moved 34 structures' free energies by 0.3 kJ/mol on average (0.4% of a typical barrier), and by at most 3.", "separate_reactants": {"about": "The zero of every level is the cluster alone at 1 mol/L, and the etchant together with its waters at 1 mol/L, each in the continuum.", "cluster": {"centre": "Ge6", "centre's_charge": 2.01, "centre's_neighbours": [{"atoms": "Ge6–O5", "group": "O(Ge), which leaves", "length_ang": 1.719, "bond_order": 0.86, "charge": -0.92, "hydrogen_bonds_accepted": 0}, {"atoms": "Ge6–F7", "group": "F", "length_ang": 1.729, "bond_order": 0.68, "charge": -0.54, "hydrogen_bonds_accepted": 0, "angle_from_the_leaving_atom": 109}, {"atoms": "Ge6–F8", "group": "F", "length_ang": 1.732, "bond_order": 0.67, "charge": -0.54, "hydrogen_bonds_accepted": 0, "angle_from_the_leaving_atom": 114}, {"atoms": "Ge6–F9", "group": "F", "length_ang": 1.732, "bond_order": 0.67, "charge": -0.54, "hydrogen_bonds_accepted": 0, "angle_from_the_leaving_atom": 114}], "highest_filled_eV": -11.816, "lowest_empty_eV": -0.016}, "etchant_with_its_waters": {"molecules": "F⁻ + 3 H₂O", "highest_filled_eV": -11.043, "imaginary_modes_counted_as_real_per_cm": ["44i"]}}, "mechanism": "associative: the centre takes a new group, and the bond breaks afterwards", "lowest_path_found": [{"point": "the reactants' complex", "molecules": "Ge₂H₃O₄F₃ + F⁻ + 3 H₂O", "free_energy_at_25_C_kJ_per_mol": {"ωB97M-V": 15.3, "PBE0-D3(BJ)": 9.4, "r²SCAN-D4": 2.7, "LC-ωPBE-D3(BJ)": 20.9, "ωB97M-V in C-PCM": 9.8}, "energy_without_thermal_terms_by_ωB97M-V_kJ_per_mol": -66.6, "centre": "Ge6", "centre's_charge": 1.99, "centre's_neighbours": [{"atoms": "Ge6–O5", "group": "O(Ge), which leaves", "length_ang": 1.718, "bond_order": 0.88, "charge": -0.91, "hydrogen_bonds_accepted": 1}, {"atoms": "Ge6–F7", "group": "F", "length_ang": 1.73, "bond_order": 0.68, "charge": -0.54, "hydrogen_bonds_accepted": 0, "angle_from_the_leaving_atom": 110}, {"atoms": "Ge6–F8", "group": "F", "length_ang": 1.733, "bond_order": 0.68, "charge": -0.54, "hydrogen_bonds_accepted": 0, "angle_from_the_leaving_atom": 115}, {"atoms": "Ge6–F9", "group": "F", "length_ang": 1.738, "bond_order": 0.66, "charge": -0.54, "hydrogen_bonds_accepted": 1, "angle_from_the_leaving_atom": 115}]}, {"point": "held point 1", "what": "No lower saddle was found for this part, in which Ge6–F10 forms. In its place this is the structure relaxed with Ge6–F10 held apart, from which DFT falls to the bonded side when it's let go.", "force_left_on_that_bond_eV_per_ang": 0.01, "free_energy_at_25_C_kJ_per_mol": {"ωB97M-V": 13.5, "PBE0-D3(BJ)": 9.7, "r²SCAN-D4": 2.8, "LC-ωPBE-D3(BJ)": 17.4, "ωB97M-V in C-PCM": 4.4}, "energy_without_thermal_terms_by_ωB97M-V_kJ_per_mol": -61.2, "note": "By ωB97M-V, with the thermal terms, it lies under a neighbouring minimum, and so is no barrier from that side.", "centre": "Ge6", "centre's_charge": 1.98, "centre's_neighbours": [{"atoms": "Ge6–O5", "group": "O(Ge), which leaves", "length_ang": 1.713, "bond_order": 0.89, "charge": -0.92, "hydrogen_bonds_accepted": 0}, {"atoms": "Ge6–F7", "group": "F", "length_ang": 1.735, "bond_order": 0.67, "charge": -0.55, "hydrogen_bonds_accepted": 0, "angle_from_the_leaving_atom": 110}, {"atoms": "Ge6–F8", "group": "F", "length_ang": 1.734, "bond_order": 0.67, "charge": -0.54, "hydrogen_bonds_accepted": 0, "angle_from_the_leaving_atom": 117}, {"atoms": "Ge6–F9", "group": "F", "length_ang": 1.733, "bond_order": 0.67, "charge": -0.54, "hydrogen_bonds_accepted": 0, "angle_from_the_leaving_atom": 113}, {"atoms": "Ge6–F10", "group": "F", "length_ang": 3.37, "bond_order": 0, "charge": -0.67, "hydrogen_bonds_accepted": 3, "angle_from_the_leaving_atom": 77}]}, {"point": "intermediate 1", "what": "an adduct", "molecules": "Ge₂H₃O₄F₄⁻ + 3 H₂O", "free_energy_at_25_C_kJ_per_mol": {"ωB97M-V": -66.4, "PBE0-D3(BJ)": -63.3, "r²SCAN-D4": -76.3, "LC-ωPBE-D3(BJ)": -55.9, "ωB97M-V in C-PCM": -78.0}, "energy_without_thermal_terms_by_ωB97M-V_kJ_per_mol": -153.5, "centre": "Ge6", "centre's_charge": 1.91, "centre's_neighbours": [{"atoms": "Ge6–O5", "group": "O(Ge), which leaves", "length_ang": 1.765, "bond_order": 0.75, "charge": -0.94, "hydrogen_bonds_accepted": 0}, {"atoms": "Ge6–F7", "group": "F", "length_ang": 1.767, "bond_order": 0.62, "charge": -0.58, "hydrogen_bonds_accepted": 0, "angle_from_the_leaving_atom": 115}, {"atoms": "Ge6–F8", "group": "F", "length_ang": 1.834, "bond_order": 0.51, "charge": -0.59, "hydrogen_bonds_accepted": 1, "angle_from_the_leaving_atom": 93}, {"atoms": "Ge6–F9", "group": "F", "length_ang": 1.783, "bond_order": 0.59, "charge": -0.57, "hydrogen_bonds_accepted": 1, "angle_from_the_leaving_atom": 124}, {"atoms": "Ge6–F10", "group": "F", "length_ang": 1.829, "bond_order": 0.52, "charge": -0.6, "hydrogen_bonds_accepted": 1, "angle_from_the_leaving_atom": 94}]}, {"point": "saddle 1", "what": "Between the two ends of its descents, Ge6–O12 forms.", "unstable_mode_per_cm": "86i", "that_mode_mostly_changes": ["Ge6–O12"], "free_energy_at_25_C_kJ_per_mol": {"ωB97M-V": -59.2, "PBE0-D3(BJ)": -48.6, "r²SCAN-D4": -66.5, "LC-ωPBE-D3(BJ)": -45.6, "ωB97M-V in C-PCM": -79.0}, "energy_without_thermal_terms_by_ωB97M-V_kJ_per_mol": -146.6, "centre": "Ge6", "centre's_charge": 1.89, "centre's_neighbours": [{"atoms": "Ge6–O5", "group": "O(Ge), which leaves", "length_ang": 1.799, "bond_order": 0.7, "charge": -0.93, "hydrogen_bonds_accepted": 1}, {"atoms": "Ge6–F7", "group": "F", "length_ang": 1.77, "bond_order": 0.6, "charge": -0.59, "hydrogen_bonds_accepted": 0, "angle_from_the_leaving_atom": 109}, {"atoms": "Ge6–F8", "group": "F", "length_ang": 1.781, "bond_order": 0.6, "charge": -0.59, "hydrogen_bonds_accepted": 0, "angle_from_the_leaving_atom": 145}, {"atoms": "Ge6–F9", "group": "F", "length_ang": 1.832, "bond_order": 0.51, "charge": -0.6, "hydrogen_bonds_accepted": 0, "angle_from_the_leaving_atom": 90}, {"atoms": "Ge6–F10", "group": "F", "length_ang": 1.808, "bond_order": 0.55, "charge": -0.61, "hydrogen_bonds_accepted": 0, "angle_from_the_leaving_atom": 89}, {"atoms": "Ge6–O12", "group": "OH₂", "length_ang": 2.987, "bond_order": 0.06, "charge": -0.75, "hydrogen_bonds_accepted": 1, "angle_from_the_leaving_atom": 72}]}, {"point": "intermediate 2", "what": "an adduct", "molecules": "Ge₂H₅O₅F₄⁻ + 2 H₂O", "free_energy_at_25_C_kJ_per_mol": {"ωB97M-V": -89.6, "PBE0-D3(BJ)": -78.7, "r²SCAN-D4": -99.4, "LC-ωPBE-D3(BJ)": -77.3, "ωB97M-V in C-PCM": -102.4}, "energy_without_thermal_terms_by_ωB97M-V_kJ_per_mol": -180.0, "centre": "Ge6", "centre's_charge": 1.84, "centre's_neighbours": [{"atoms": "Ge6–O5", "group": "O(Ge), which leaves", "length_ang": 1.829, "bond_order": 0.63, "charge": -0.96, "hydrogen_bonds_accepted": 0}, {"atoms": "Ge6–F7", "group": "F", "length_ang": 1.809, "bond_order": 0.54, "charge": -0.62, "hydrogen_bonds_accepted": 0, "angle_from_the_leaving_atom": 95}, {"atoms": "Ge6–F8", "group": "F", "length_ang": 1.82, "bond_order": 0.53, "charge": -0.62, "hydrogen_bonds_accepted": 0, "angle_from_the_leaving_atom": 173}, {"atoms": "Ge6–F9", "group": "F", "length_ang": 1.844, "bond_order": 0.49, "charge": -0.6, "hydrogen_bonds_accepted": 1, "angle_from_the_leaving_atom": 90}, {"atoms": "Ge6–F10", "group": "F", "length_ang": 1.846, "bond_order": 0.49, "charge": -0.61, "hydrogen_bonds_accepted": 1, "angle_from_the_leaving_atom": 93}, {"atoms": "Ge6–O12", "group": "OH₂", "length_ang": 2.023, "bond_order": 0.39, "charge": -0.69, "hydrogen_bonds_accepted": 0, "angle_from_the_leaving_atom": 89}]}, {"point": "saddle 2", "what": "Between the two ends of its descents, H18 moves from O11 to O5, H20 moves from O12 to O13 and H21 moves from O13 to O11.", "unstable_mode_per_cm": "561i", "that_mode_mostly_changes": ["O13–H21", "O11–H21"], "free_energy_at_25_C_kJ_per_mol": {"ωB97M-V": -55.2, "PBE0-D3(BJ)": -48.0, "r²SCAN-D4": -74.2, "LC-ωPBE-D3(BJ)": -46.7, "ωB97M-V in C-PCM": -61.0}, "energy_without_thermal_terms_by_ωB97M-V_kJ_per_mol": -137.9, "centre": "Ge6", "centre's_charge": 1.82, "centre's_neighbours": [{"atoms": "Ge6–O5", "group": "O(Ge), which leaves", "length_ang": 1.899, "bond_order": 0.53, "charge": -0.92, "hydrogen_bonds_accepted": 1}, {"atoms": "Ge6–F7", "group": "F", "length_ang": 1.835, "bond_order": 0.52, "charge": -0.64, "hydrogen_bonds_accepted": 0, "angle_from_the_leaving_atom": 90}, {"atoms": "Ge6–F8", "group": "F", "length_ang": 1.84, "bond_order": 0.51, "charge": -0.64, "hydrogen_bonds_accepted": 0, "angle_from_the_leaving_atom": 180}, {"atoms": "Ge6–F9", "group": "F", "length_ang": 1.836, "bond_order": 0.5, "charge": -0.64, "hydrogen_bonds_accepted": 0, "angle_from_the_leaving_atom": 89}, {"atoms": "Ge6–F10", "group": "F", "length_ang": 1.866, "bond_order": 0.46, "charge": -0.62, "hydrogen_bonds_accepted": 1, "angle_from_the_leaving_atom": 90}, {"atoms": "Ge6–O12", "group": "OH", "length_ang": 1.881, "bond_order": 0.56, "charge": -0.84, "hydrogen_bonds_accepted": 1, "angle_from_the_leaving_atom": 91}], "other_changing_bonds": [{"atoms": "O5–H18", "length_ang": 1.574, "bond_order": 0.16}, {"atoms": "O11–H18", "length_ang": 1.023, "bond_order": 0.67}, {"atoms": "O11–H21", "length_ang": 1.169, "bond_order": 0.46}, {"atoms": "O12–H20", "length_ang": 1.493, "bond_order": 0.21}, {"atoms": "O13–H20", "length_ang": 1.039, "bond_order": 0.63}, {"atoms": "O13–H21", "length_ang": 1.255, "bond_order": 0.38}]}, {"point": "intermediate 3", "what": "an adduct", "molecules": "Ge₂H₅O₅F₄⁻ + 2 H₂O", "free_energy_at_25_C_kJ_per_mol": {"ωB97M-V": -73.8, "PBE0-D3(BJ)": -63.4, "r²SCAN-D4": -84.2, "LC-ωPBE-D3(BJ)": -61.3, "ωB97M-V in C-PCM": -87.9}, "energy_without_thermal_terms_by_ωB97M-V_kJ_per_mol": -163.7, "centre": "Ge6", "centre's_charge": 1.84, "centre's_neighbours": [{"atoms": "Ge6–O5", "group": "OH(Ge), which leaves", "length_ang": 2.042, "bond_order": 0.37, "charge": -0.79, "hydrogen_bonds_accepted": 0}, {"atoms": "Ge6–F7", "group": "F", "length_ang": 1.816, "bond_order": 0.53, "charge": -0.63, "hydrogen_bonds_accepted": 0, "angle_from_the_leaving_atom": 88}, {"atoms": "Ge6–F8", "group": "F", "length_ang": 1.816, "bond_order": 0.54, "charge": -0.63, "hydrogen_bonds_accepted": 0, "angle_from_the_leaving_atom": 174}, {"atoms": "Ge6–F9", "group": "F", "length_ang": 1.816, "bond_order": 0.54, "charge": -0.62, "hydrogen_bonds_accepted": 0, "angle_from_the_leaving_atom": 83}, {"atoms": "Ge6–F10", "group": "F", "length_ang": 1.857, "bond_order": 0.48, "charge": -0.6, "hydrogen_bonds_accepted": 1, "angle_from_the_leaving_atom": 88}, {"atoms": "Ge6–O12", "group": "OH", "length_ang": 1.846, "bond_order": 0.62, "charge": -0.86, "hydrogen_bonds_accepted": 1, "angle_from_the_leaving_atom": 90}]}, {"point": "saddle 3", "what": "Between the two ends of its descents, Ge6–O5 breaks.", "unstable_mode_per_cm": "66i", "that_mode_mostly_changes": ["O5–Ge6"], "free_energy_at_25_C_kJ_per_mol": {"ωB97M-V": -53.2, "PBE0-D3(BJ)": -46.1, "r²SCAN-D4": -62.6, "LC-ωPBE-D3(BJ)": -40.8, "ωB97M-V in C-PCM": -65.3}, "energy_without_thermal_terms_by_ωB97M-V_kJ_per_mol": -143.1, "centre": "Ge6", "centre's_charge": 1.9, "centre's_neighbours": [{"atoms": "Ge6–O5", "group": "OH(Ge), which leaves", "length_ang": 3.149, "bond_order": 0.04, "charge": -0.88, "hydrogen_bonds_accepted": 0}, {"atoms": "Ge6–F7", "group": "F", "length_ang": 1.776, "bond_order": 0.6, "charge": -0.58, "hydrogen_bonds_accepted": 0, "angle_from_the_leaving_atom": 68}, {"atoms": "Ge6–F8", "group": "F", "length_ang": 1.766, "bond_order": 0.6, "charge": -0.59, "hydrogen_bonds_accepted": 0, "angle_from_the_leaving_atom": 172}, {"atoms": "Ge6–F9", "group": "F", "length_ang": 1.818, "bond_order": 0.53, "charge": -0.6, "hydrogen_bonds_accepted": 1, "angle_from_the_leaving_atom": 88}, {"atoms": "Ge6–F10", "group": "F", "length_ang": 1.836, "bond_order": 0.51, "charge": -0.6, "hydrogen_bonds_accepted": 1, "angle_from_the_leaving_atom": 82}, {"atoms": "Ge6–O12", "group": "OH", "length_ang": 1.795, "bond_order": 0.72, "charge": -0.82, "hydrogen_bonds_accepted": 1, "angle_from_the_leaving_atom": 77}]}, {"point": "the products' complex", "molecules": "GeH₃O₂F₄⁻ + GeH₄O₄ + H₂O", "free_energy_at_25_C_kJ_per_mol": {"ωB97M-V": -81.3, "PBE0-D3(BJ)": -71.4, "r²SCAN-D4": -91.6, "LC-ωPBE-D3(BJ)": -69.3, "ωB97M-V in C-PCM": -94.7}, "energy_without_thermal_terms_by_ωB97M-V_kJ_per_mol": -170.4, "centre": "Ge6", "centre's_charge": 1.84, "centre's_neighbours": [{"atoms": "Ge6–O5", "group": "OH(Ge), which leaves", "length_ang": 6.102, "bond_order": 0, "charge": -0.86, "hydrogen_bonds_accepted": 0}, {"atoms": "Ge6–F7", "group": "F", "length_ang": 1.844, "bond_order": 0.48, "charge": -0.6, "hydrogen_bonds_accepted": 1}, {"atoms": "Ge6–F8", "group": "F", "length_ang": 1.839, "bond_order": 0.51, "charge": -0.61, "hydrogen_bonds_accepted": 1}, {"atoms": "Ge6–F9", "group": "F", "length_ang": 1.825, "bond_order": 0.52, "charge": -0.64, "hydrogen_bonds_accepted": 0}, {"atoms": "Ge6–F10", "group": "F", "length_ang": 1.817, "bond_order": 0.53, "charge": -0.63, "hydrogen_bonds_accepted": 0}, {"atoms": "Ge6–O11", "group": "OH₂", "length_ang": 2.008, "bond_order": 0.41, "charge": -0.69, "hydrogen_bonds_accepted": 0}, {"atoms": "Ge6–O13", "group": "OH", "length_ang": 1.842, "bond_order": 0.62, "charge": -0.86, "hydrogen_bonds_accepted": 1}]}], "barrier": {"at_25_C_kJ_per_mol": {"ωB97M-V": 36.5, "PBE0-D3(BJ)": 32.7, "r²SCAN-D4": 36.8, "LC-ωPBE-D3(BJ)": 36.5, "ωB97M-V in C-PCM": 41.3}, "range_over_the_methods_kJ_per_mol": 8.6, "that_range_as_percent_of_ωB97M-V's_barrier": 24, "by_ωB97M-V_it_runs": "from intermediate 2 to saddle 3", "its_parts_by_ωB97M-V_kJ_per_mol": {"energy_in_a_vacuum": -19.0, "the_continuum": 55.9, "zero_point_energy": -1.6, "thermal_enthalpy": -1.1, "minus_T_times_entropy": 2.3}, "the_same_rise_by_the_structures'_B3LYP-D4_kJ_per_mol": 38.6}, "rates": [{"celsius": 25, "barrier_by_ωB97M-V_kJ_per_mol": 36.5, "log10_of_the_rate_per_second_with_1_mol_per_L_of_etchant": {"ωB97M-V": 6.4, "PBE0-D3(BJ)": 7.1, "r²SCAN-D4": 6.3, "LC-ωPBE-D3(BJ)": 6.4, "ωB97M-V in C-PCM": 5.6}}, {"celsius": 80, "barrier_by_ωB97M-V_kJ_per_mol": 37.1, "log10_of_the_rate_per_second_with_1_mol_per_L_of_etchant": {"ωB97M-V": 7.4, "PBE0-D3(BJ)": 7.9, "r²SCAN-D4": 7.3, "LC-ωPBE-D3(BJ)": 7.4, "ωB97M-V in C-PCM": 6.6}}], "another_path": {"mechanism": "associative: the centre takes a new group, and the bond breaks afterwards", "points": ["the reactants' complex", {"point": "held point 2", "what": "No lower saddle was found for this part, in which Ge6–O12 forms and H19 moves from O12 to F10. In its place this is the structure relaxed with Ge6–O12 held apart, from which DFT falls to the bonded side when it's let go.", "force_left_on_that_bond_eV_per_ang": 0.01, "free_energy_at_25_C_kJ_per_mol": {"ωB97M-V": 15.7, "PBE0-D3(BJ)": 13.4, "r²SCAN-D4": 6.0, "LC-ωPBE-D3(BJ)": 21.2, "ωB97M-V in C-PCM": 7.0}, "energy_without_thermal_terms_by_ωB97M-V_kJ_per_mol": -60.7, "centre": "Ge6", "centre's_charge": 1.98, "centre's_neighbours": [{"atoms": "Ge6–O5", "group": "O(Ge), which leaves", "length_ang": 1.716, "bond_order": 0.87, "charge": -0.91, "hydrogen_bonds_accepted": 1}, {"atoms": "Ge6–F7", "group": "F", "length_ang": 1.73, "bond_order": 0.68, "charge": -0.54, "hydrogen_bonds_accepted": 0, "angle_from_the_leaving_atom": 111}, {"atoms": "Ge6–F8", "group": "F", "length_ang": 1.736, "bond_order": 0.67, "charge": -0.55, "hydrogen_bonds_accepted": 0, "angle_from_the_leaving_atom": 113}, {"atoms": "Ge6–F9", "group": "F", "length_ang": 1.735, "bond_order": 0.66, "charge": -0.54, "hydrogen_bonds_accepted": 0, "angle_from_the_leaving_atom": 117}, {"atoms": "Ge6–O12", "group": "OH₂", "length_ang": 3.46, "bond_order": 0, "charge": -0.8, "hydrogen_bonds_accepted": 1, "angle_from_the_leaving_atom": 73}]}, {"point": "intermediate 4", "what": "an adduct", "molecules": "Ge₂H₄O₅F₃⁻ + HF + 2 H₂O", "free_energy_at_25_C_kJ_per_mol": {"ωB97M-V": -59.4, "PBE0-D3(BJ)": -59.1, "r²SCAN-D4": -71.2, "LC-ωPBE-D3(BJ)": -53.2, "ωB97M-V in C-PCM": -74.4}, "energy_without_thermal_terms_by_ωB97M-V_kJ_per_mol": -139.6, "centre": "Ge6", "centre's_charge": 1.86, "centre's_neighbours": [{"atoms": "Ge6–O5", "group": "O(Ge), which leaves", "length_ang": 1.796, "bond_order": 0.69, "charge": -0.92, "hydrogen_bonds_accepted": 1}, {"atoms": "Ge6–F7", "group": "F", "length_ang": 1.778, "bond_order": 0.6, "charge": -0.58, "hydrogen_bonds_accepted": 0, "angle_from_the_leaving_atom": 117}, {"atoms": "Ge6–F8", "group": "F", "length_ang": 1.817, "bond_order": 0.53, "charge": -0.63, "hydrogen_bonds_accepted": 0, "angle_from_the_leaving_atom": 91}, {"atoms": "Ge6–F9", "group": "F", "length_ang": 1.861, "bond_order": 0.48, "charge": -0.62, "hydrogen_bonds_accepted": 1, "angle_from_the_leaving_atom": 92}, {"atoms": "Ge6–O11", "group": "OH", "length_ang": 1.795, "bond_order": 0.73, "charge": -0.84, "hydrogen_bonds_accepted": 1, "angle_from_the_leaving_atom": 122}], "imaginary_modes_counted_as_real_per_cm": ["15i"]}, {"point": "saddle 4", "what": "Between the two ends of its descents, Ge6–F10 forms, H19 moves from O12 to O11 and H21 moves from F10 to O12.", "unstable_mode_per_cm": "114i", "that_mode_mostly_changes": ["Ge6–F10", "O12–H21", "F10–H21"], "free_energy_at_25_C_kJ_per_mol": {"ωB97M-V": -44.7, "PBE0-D3(BJ)": -36.0, "r²SCAN-D4": -58.7, "LC-ωPBE-D3(BJ)": -34.0, "ωB97M-V in C-PCM": -57.0}, "energy_without_thermal_terms_by_ωB97M-V_kJ_per_mol": -124.5, "centre": "Ge6", "centre's_charge": 1.82, "centre's_neighbours": [{"atoms": "Ge6–O5", "group": "O(Ge), which leaves", "length_ang": 1.829, "bond_order": 0.65, "charge": -0.92, "hydrogen_bonds_accepted": 1}, {"atoms": "Ge6–F7", "group": "F", "length_ang": 1.859, "bond_order": 0.48, "charge": -0.62, "hydrogen_bonds_accepted": 0, "angle_from_the_leaving_atom": 88}, {"atoms": "Ge6–F8", "group": "F", "length_ang": 1.813, "bond_order": 0.53, "charge": -0.62, "hydrogen_bonds_accepted": 0, "angle_from_the_leaving_atom": 89}, {"atoms": "Ge6–F9", "group": "F", "length_ang": 1.79, "bond_order": 0.56, "charge": -0.61, "hydrogen_bonds_accepted": 0, "angle_from_the_leaving_atom": 100}, {"atoms": "Ge6–F10", "group": "FH", "length_ang": 2.533, "bond_order": 0.12, "charge": -0.56, "hydrogen_bonds_accepted": 1, "angle_from_the_leaving_atom": 78}, {"atoms": "Ge6–O13", "group": "OH", "length_ang": 1.804, "bond_order": 0.73, "charge": -0.88, "hydrogen_bonds_accepted": 0, "angle_from_the_leaving_atom": 158}], "other_changing_bonds": [{"atoms": "F10–H21", "length_ang": 1.116, "bond_order": 0.43}, {"atoms": "O12–H21", "length_ang": 1.239, "bond_order": 0.39}]}, {"point": "intermediate 5", "what": "an adduct", "molecules": "Ge₂H₄O₅F₄²⁻ + H₃O⁺ + H₂O", "free_energy_at_25_C_kJ_per_mol": {"ωB97M-V": -63.6, "PBE0-D3(BJ)": -55.6, "r²SCAN-D4": -81.6, "LC-ωPBE-D3(BJ)": -54.6, "ωB97M-V in C-PCM": -72.7}, "energy_without_thermal_terms_by_ωB97M-V_kJ_per_mol": -151.8, "centre": "Ge6", "centre's_charge": 1.82, "centre's_neighbours": [{"atoms": "Ge6–O5", "group": "O(Ge), which leaves", "length_ang": 1.919, "bond_order": 0.5, "charge": -0.91, "hydrogen_bonds_accepted": 1}, {"atoms": "Ge6–F7", "group": "F", "length_ang": 1.865, "bond_order": 0.46, "charge": -0.63, "hydrogen_bonds_accepted": 0, "angle_from_the_leaving_atom": 88}, {"atoms": "Ge6–F8", "group": "F", "length_ang": 1.828, "bond_order": 0.51, "charge": -0.64, "hydrogen_bonds_accepted": 0, "angle_from_the_leaving_atom": 90}, {"atoms": "Ge6–F9", "group": "F", "length_ang": 1.83, "bond_order": 0.52, "charge": -0.64, "hydrogen_bonds_accepted": 0, "angle_from_the_leaving_atom": 91}, {"atoms": "Ge6–F10", "group": "F", "length_ang": 1.833, "bond_order": 0.52, "charge": -0.64, "hydrogen_bonds_accepted": 0, "angle_from_the_leaving_atom": 178}, {"atoms": "Ge6–O13", "group": "OH", "length_ang": 1.889, "bond_order": 0.56, "charge": -0.84, "hydrogen_bonds_accepted": 2, "angle_from_the_leaving_atom": 89}]}, {"point": "saddle 5", "what": "Between the two ends of its descents, H17 moves from O11 to O5.", "unstable_mode_per_cm": "341i", "that_mode_mostly_changes": ["O5–H17", "O11–H17"], "free_energy_at_25_C_kJ_per_mol": {"ωB97M-V": -67.1, "PBE0-D3(BJ)": -59.5, "r²SCAN-D4": -85.5, "LC-ωPBE-D3(BJ)": -58.5, "ωB97M-V in C-PCM": -79.5}, "energy_without_thermal_terms_by_ωB97M-V_kJ_per_mol": -152.0, "note": "By ωB97M-V, with the thermal terms, it lies under a neighbouring minimum, and so is no barrier from that side.", "centre": "Ge6", "centre's_charge": 1.82, "centre's_neighbours": [{"atoms": "Ge6–O5", "group": "O(Ge), which leaves", "length_ang": 1.938, "bond_order": 0.47, "charge": -0.88, "hydrogen_bonds_accepted": 1}, {"atoms": "Ge6–F7", "group": "F", "length_ang": 1.825, "bond_order": 0.52, "charge": -0.64, "hydrogen_bonds_accepted": 0, "angle_from_the_leaving_atom": 90}, {"atoms": "Ge6–F8", "group": "F", "length_ang": 1.827, "bond_order": 0.53, "charge": -0.63, "hydrogen_bonds_accepted": 0, "angle_from_the_leaving_atom": 178}, {"atoms": "Ge6–F9", "group": "F", "length_ang": 1.827, "bond_order": 0.53, "charge": -0.63, "hydrogen_bonds_accepted": 0, "angle_from_the_leaving_atom": 90}, {"atoms": "Ge6–F10", "group": "F", "length_ang": 1.861, "bond_order": 0.47, "charge": -0.62, "hydrogen_bonds_accepted": 0, "angle_from_the_leaving_atom": 87}, {"atoms": "Ge6–O13", "group": "OH", "length_ang": 1.884, "bond_order": 0.56, "charge": -0.84, "hydrogen_bonds_accepted": 2, "angle_from_the_leaving_atom": 88}], "other_changing_bonds": [{"atoms": "O5–H17", "length_ang": 1.283, "bond_order": 0.35}, {"atoms": "O11–H17", "length_ang": 1.147, "bond_order": 0.48}]}, "intermediate 3", "saddle 3", "the products' complex"], "barrier_at_25_C_kJ_per_mol": {"ωB97M-V": 36.5, "PBE0-D3(BJ)": 32.7, "r²SCAN-D4": 36.8, "LC-ωPBE-D3(BJ)": 36.5, "ωB97M-V in C-PCM": 37.1}}, "net_reaction": {"about": "That bond's reaction with the neutral reagent, between separate molecules in the continuum with no explicit water, each at 1 mol/L but for water, which is pure. Against eight measured equilibria, ωB97M-V's net reactions are 28 kJ/mol (109%) too favourable for the four in which HF replaces a borate's OH, and 6 (47%) off on average for the rest. Against the NBS tables (Wagman et al., J. Phys. Chem. Ref. Data 11, Suppl. 2, 1982), ωB97M-V in SMD hydrates a lone HF 14 kJ/mol (43%) too weakly, and a water 4 kJ/mol (16%) too strongly, which by itself makes the side with HF too high.", "smiles": "F + [OH][Ge]([OH])([OH])[O][Ge]([F])([F])[F] >> [F][Ge]([F])([F])[F] + [OH][Ge]([OH])([OH])[OH]", "free_energy_at_25_C_kJ_per_mol": {"ωB97M-V": -7.0, "PBE0-D3(BJ)": -6.4, "r²SCAN-D4": -10.4, "LC-ωPBE-D3(BJ)": -5.6, "CCSD(T)": -4.1, "ωB97M-V in C-PCM": -0.6}, "energy_without_thermal_terms_by_ωB97M-V_kJ_per_mol": 3.6}, "other_saddles_or_held_points": {"about": "These are the structures' own B3LYP-D4 energies, with no thermal terms, above the reactants' complex. None is on the paths above.", "list": [{"between": ["intermediate 5", "intermediate 2"], "is_a_saddle": true, "energy_kJ_per_mol": -73.8, "changing_bonds_ang": ["O–H 1.17", "O–H 1.56", "O–H 1.02", "O–H 1.25"]}, {"between": ["intermediate 4", "an adduct"], "is_a_saddle": true, "energy_kJ_per_mol": -48.3, "changing_bonds_ang": ["Ge–O 2.90"]}, {"between": ["intermediate 4", "intermediate 2"], "is_a_saddle": true, "energy_kJ_per_mol": -44.1, "changing_bonds_ang": ["Ge–F 2.89", "F–H 1.25", "O–H 1.12"]}, {"between": ["intermediate 4", "intermediate 3"], "is_a_saddle": true, "energy_kJ_per_mol": -39.4, "changing_bonds_ang": ["Ge–F 3.08", "F–H 1.04", "O–H 1.36"]}, {"between": ["intermediate 4", "an adduct"], "is_a_saddle": true, "energy_kJ_per_mol": -30.9, "changing_bonds_ang": ["O–H 1.03", "O–H 1.17", "O–H 1.54", "O–H 1.26"]}, {"between": ["intermediate 2", "an adduct"], "is_a_saddle": true, "energy_kJ_per_mol": -27.0, "changing_bonds_ang": ["Ge–F 2.99"]}, {"between": ["the reactants' complex", "an adduct"], "is_a_saddle": false, "energy_kJ_per_mol": 2.8, "changing_bonds_ang": ["Ge–O 3.46"]}]}, "starts_in_the_search": 8787, "series": ["Ge–OGe(OH)₃, with OH or F on the centre, in which what changes is the number of F groups on the centre", "MF₃–OM(OH)₃, in which what changes is the element M", "GeF₃–OGe(OH)₃ with each etchant"], "structures_ang": {"the separate cluster": ["O -0.801 -0.196 1.585", "Ge 0.491 0.680 0.755", "O 0.388 2.438 0.768", "O 2.125 0.389 1.344", "O 0.348 0.108 -0.941", "Ge -0.622 -1.066 -1.737", "F -0.204 -1.119 -3.414", "F -2.323 -0.745 -1.677", "F -0.423 -2.680 -1.141", "H -0.828 -0.021 2.542", "H -0.475 2.767 0.465", "H 2.325 -0.556 1.452"], "the reactants' complex": ["O 0.980 1.071 1.674", "Ge 1.824 0.394 0.292", "O 3.429 -0.027 0.899", "O 1.900 1.349 -1.170", "O 0.977 -1.156 -0.188", "Ge 0.338 -2.442 0.754", "F -0.216 -3.720 -0.272", "F 1.462 -3.160 1.861", "F -1.033 -2.008 1.732", "F -0.366 2.284 -1.718", "O -2.834 -0.133 0.218", "O -1.235 -0.173 -2.035", "O -1.271 2.142 0.750", "H 0.107 1.486 1.389", "H 4.013 -0.388 0.212", "H 0.993 1.752 -1.414", "H -0.963 2.280 -0.186", "H -2.312 -0.227 -0.618", "H -0.940 0.776 -1.981", "H -2.481 -0.820 0.804", "H -1.896 1.384 0.676", "H -0.475 -0.665 -1.680"], "held point 1": ["O 0.972 -0.389 1.848", "Ge -0.680 -0.955 1.704", "O -0.906 -2.494 2.547", "O -1.960 0.054 2.348", "O -1.077 -1.157 -0.056", "Ge -0.225 -1.602 -1.474", "F -1.049 -2.886 -2.300", "F 1.391 -2.191 -1.253", "F -0.147 -0.336 -2.655", "F 1.644 0.893 -0.195", "O 3.425 0.041 -1.906", "O -2.185 2.348 1.016", "O -0.384 2.266 -0.995", "H 1.267 0.146 1.029", "H -0.165 -3.107 2.409", "H -2.035 0.931 1.868", "H 2.748 0.364 -1.254", "H 3.163 -0.875 -2.079", "H -1.519 2.333 0.275", "H -1.948 3.119 1.554", "H -0.743 1.757 -1.737", "H 0.413 1.739 -0.695"], "intermediate 1": ["O 0.832 0.044 2.642", "Ge -0.606 -0.109 1.644", "O -1.932 -0.074 2.819", "O -0.531 -1.615 0.705", "O -0.841 1.269 0.547", "Ge -0.232 1.735 -1.042", "F -0.660 3.369 -1.561", "F -1.721 1.117 -1.917", "F 0.724 0.670 -2.105", "F 1.352 2.388 -0.403", "O -2.300 -1.495 -1.320", "O 1.865 -1.595 -0.746", "O 2.863 0.416 0.902", "H 1.642 0.179 2.073", "H -2.800 -0.198 2.401", "H -1.195 -1.620 -0.042", "H -2.058 -2.061 -2.070", "H -2.144 -0.578 -1.632", "H 1.587 -0.965 -1.434", "H 2.633 -0.343 0.314", "H 1.044 -1.721 -0.217", "H 2.478 1.187 0.442"], "saddle 1": ["O -0.873 2.115 -1.603", "Ge 0.501 1.454 -0.721", "O 1.512 2.886 -0.445", "O 1.349 0.210 -1.662", "O -0.096 0.708 0.794", "Ge 0.931 0.144 2.160", "F 0.956 1.385 3.423", "F 1.955 -1.179 2.771", "F 2.425 0.800 1.328", "F -0.497 -0.724 2.851", "O -1.745 -1.350 -0.070", "O 1.005 -1.926 0.008", "O -2.565 0.098 -2.257", "H -1.502 1.399 -1.891", "H 2.240 2.658 0.159", "H 1.334 -0.643 -1.160", "H -2.403 -1.709 0.545", "H -1.332 -0.587 0.396", "H 1.392 -2.814 -0.002", "H 0.034 -2.048 -0.046", "H -2.340 -0.515 -1.516", "H -2.281 -0.362 -3.061"], "intermediate 2": ["O 0.185 0.488 -2.558", "Ge 1.496 0.331 -1.379", "O 2.169 1.925 -0.949", "O 2.705 -0.597 -2.300", "O 0.971 -0.545 0.049", "Ge 0.622 -0.032 1.770", "F 1.899 -1.087 2.498", "F 0.089 0.557 3.407", "F -0.636 -1.374 1.906", "F 1.772 1.410 1.689", "O -2.174 -2.187 -0.156", "O -0.815 1.213 1.081", "O -2.085 0.342 -1.020", "H -0.692 0.484 -2.101", "H 2.151 2.002 0.029", "H 3.568 -0.618 -1.857", "H -1.569 -1.987 0.593", "H -1.680 -2.798 -0.724", "H -1.441 1.483 1.773", "H -1.356 0.896 0.283", "H -2.224 -0.621 -0.801", "H -2.955 0.713 -1.233"], "saddle 2": ["O 0.396 1.292 -1.981", "Ge 1.490 0.138 -1.172", "O 3.003 0.998 -0.810", "O 1.891 -1.215 -2.257", "O 0.733 -0.628 0.221", "Ge 0.394 0.235 1.878", "F 1.902 -0.523 2.597", "F 0.079 1.065 3.490", "F -0.577 -1.227 2.416", "F 1.449 1.676 1.339", "O -1.255 -1.985 -0.673", "O -1.128 1.083 1.169", "O -2.174 0.221 -0.957", "H -0.538 1.033 -1.859", "H 2.850 1.504 0.012", "H 2.124 -0.915 -3.151", "H -1.726 -2.504 0.001", "H -0.411 -1.609 -0.234", "H -1.705 1.387 1.885", "H -1.837 0.622 -0.060", "H -1.822 -0.979 -0.852", "H -3.138 0.330 -1.001"], "intermediate 3": ["O 0.087 0.647 -2.393", "Ge 1.363 0.047 -1.333", "O 2.546 1.233 -0.804", "O 2.301 -1.207 -2.154", "O 0.582 -0.611 0.171", "Ge 0.403 0.231 2.022", "F 2.047 -0.440 2.404", "F 0.148 0.842 3.714", "F -0.369 -1.358 2.441", "F -1.268 0.854 1.503", "O -1.412 -2.089 -0.604", "O 1.190 1.783 1.406", "O -2.236 0.508 -0.978", "H -0.793 0.665 -1.930", "H 2.193 1.610 0.050", "H 1.750 -1.778 -2.715", "H -1.883 -2.560 0.101", "H -0.172 -1.262 -0.044", "H 0.504 2.434 1.191", "H -1.974 0.741 -0.058", "H -1.968 -1.305 -0.813", "H -3.038 1.015 -1.176"], "saddle 3": ["O 0.115 0.762 -2.448", "Ge 1.486 0.229 -1.464", "O 2.239 1.529 -0.518", "O 2.786 -0.192 -2.605", "O 1.100 -1.090 -0.351", "Ge 0.060 0.098 2.373", "F 1.154 -1.278 2.625", "F -0.311 0.671 4.002", "F -1.314 -1.092 2.307", "F 1.549 1.155 2.187", "O -1.401 -2.153 -0.320", "O -0.798 1.092 1.149", "O -2.197 0.395 -1.052", "H -0.759 0.668 -1.988", "H 2.058 1.433 0.439", "H 2.478 -0.786 -3.310", "H -1.480 -2.004 0.641", "H 0.195 -1.490 -0.455", "H -0.247 1.843 0.872", "H -1.827 0.698 -0.186", "H -1.870 -1.380 -0.703", "H -3.015 0.894 -1.194"], "the products' complex": ["O -2.567 -0.832 0.911", "Ge -1.580 0.253 1.884", "O -0.108 -0.486 2.534", "O -1.153 1.602 0.771", "O -2.437 0.798 3.331", "Ge 0.607 -1.180 -1.573", "F 0.887 -1.494 0.222", "F 2.414 -0.896 -1.755", "F 0.387 -0.768 -3.338", "F 0.847 -2.944 -1.941", "O 0.518 0.786 -1.176", "O 3.007 1.533 -0.627", "O -1.211 -1.316 -1.308", "H -2.088 -1.039 0.053", "H 0.389 -0.890 1.788", "H -0.673 2.320 1.217", "H 1.404 1.170 -0.910", "H -0.138 1.064 -0.477", "H 3.247 0.638 -0.936", "H 3.222 1.538 0.320", "H -1.685 -1.080 -2.120", "H -3.289 1.220 3.128"], "held point 2": ["O 0.604 0.370 -2.190", "Ge 1.706 0.161 -0.844", "O 2.136 1.601 0.070", "O 3.241 -0.546 -1.348", "O 0.903 -1.020 0.287", "Ge 0.454 -0.953 1.941", "F -0.596 -2.266 2.351", "F 1.811 -1.110 3.012", "F -0.356 0.486 2.471", "F -1.471 1.500 -1.293", "O -1.203 -2.646 -1.035", "O -2.441 -0.454 0.114", "O -0.201 2.836 0.539", "H -0.255 0.818 -1.880", "H 1.312 2.132 0.281", "H 3.134 -1.317 -1.930", "H -0.484 2.445 1.379", "H -1.730 -1.902 -0.657", "H -2.121 0.320 -0.430", "H -0.298 -2.409 -0.774", "H -0.739 2.358 -0.155", "H -3.407 -0.403 0.092"], "intermediate 4": ["O 2.768 -1.780 1.005", "Ge 1.947 -0.855 -0.266", "O 2.457 0.827 -0.100", "O 2.473 -1.455 -1.849", "O 0.190 -1.045 -0.020", "Ge -1.138 -0.965 -1.227", "F -1.439 -2.432 -2.185", "F -2.329 -1.548 0.015", "F 0.028 -0.413 -2.569", "F 1.410 1.909 2.166", "O -2.129 0.514 -1.460", "O -0.531 0.532 2.156", "O -2.533 1.842 0.940", "H 2.482 -2.709 1.032", "H 2.121 1.247 0.726", "H 1.799 -1.203 -2.510", "H -2.334 2.784 0.826", "H -1.731 1.084 -2.138", "H -0.318 -0.145 1.472", "H 0.532 1.314 2.184", "H -2.438 1.447 0.041", "H -1.287 1.051 1.759"], "saddle 4": ["O 0.378 -1.463 -1.880", "Ge -0.555 0.050 -1.885", "O -2.139 -0.127 -2.664", "O 0.211 1.229 -2.968", "O -0.609 0.725 -0.243", "Ge -1.444 -0.085 1.168", "F -2.199 -1.275 -0.044", "F -0.428 0.913 2.290", "F -2.901 0.948 1.286", "F 0.586 -1.566 0.850", "O 1.762 1.976 0.263", "O 2.540 -0.315 1.247", "O -1.702 -1.274 2.500", "H 0.551 -1.717 -0.947", "H -2.724 -0.646 -2.086", "H 1.134 1.408 -2.727", "H 0.838 1.650 0.123", "H 1.692 2.681 0.924", "H 2.342 0.611 0.889", "H 3.278 -0.666 0.722", "H 1.523 -0.991 1.039", "H -2.135 -2.066 2.143"], "intermediate 5": ["O -0.096 2.097 -2.687", "Ge 0.425 0.656 -1.790", "O 0.694 -0.496 -3.112", "O 1.927 0.891 -0.866", "O -0.818 0.041 -0.674", "Ge -1.206 1.026 0.927", "F -0.618 2.562 0.048", "F -1.842 -0.502 1.702", "F -2.893 1.391 0.321", "F -1.532 2.003 2.442", "O -0.461 -2.374 -0.201", "O 1.214 -1.885 1.590", "O 0.557 0.679 1.512", "H -0.422 2.750 -2.041", "H 1.106 -1.320 -2.805", "H 1.670 0.874 0.090", "H -0.676 -1.355 -0.449", "H -0.037 -2.785 -0.975", "H 0.264 -2.284 0.561", "H 0.997 -0.907 1.664", "H 0.761 1.213 2.295", "H 0.986 -2.274 2.449"], "saddle 5": ["O -2.047 2.367 1.196", "Ge -0.601 1.755 0.375", "O -0.283 3.040 -0.803", "O 0.805 1.522 1.433", "O -0.907 0.206 -0.470", "Ge -1.117 -1.413 0.574", "F -0.591 -2.401 -0.868", "F -1.316 -2.899 1.618", "F -2.847 -1.557 0.008", "F -1.715 -0.326 1.960", "O 0.578 -0.086 -2.368", "O 2.408 -1.091 -0.884", "O 0.662 -1.195 1.155", "H -2.398 1.656 1.762", "H 0.577 2.936 -1.241", "H 0.940 0.542 1.509", "H -0.168 0.064 -1.509", "H 0.818 0.789 -2.720", "H 1.403 -0.454 -1.877", "H 3.112 -0.470 -0.641", "H 0.861 -1.821 1.868", "H 1.824 -1.162 -0.076"]}, "run_times": ["search by a learned potential (OrbMol-v2) plus a model of solvation, 3 runs (10 to 22 atoms): 119 to 940 s each on 16 vCPUs (AMD EPYC, Intel Xeon).", "convergence of saddles, with the descents to their ends, by B3LYP-D4 in C-PCM water, in PySCF, 15 runs (22 atoms): 155 to 1,494 s each on 8 vCPUs (AMD EPYC, Intel Xeon).", "relaxation of the lowest candidates by B3LYP-D4 in C-PCM water, in PySCF, 11 runs (12 to 22 atoms): 260 to 634 s each on 8 vCPUs (AMD EPYC, Intel Xeon).", "vibrations by B3LYP-D4 in C-PCM water, in PySCF, 15 runs (12 to 22 atoms): 195 to 1,070 s each on 16 vCPUs (AMD EPYC, Intel Xeon).", "relaxation of the lowest candidates by B3LYP-D4 in C-PCM water, in PySCF, 4 runs (2 to 10 atoms): 12 to 149 s each on 4 vCPUs (AMD EPYC, Intel Xeon).", "vibrations by B3LYP-D4 in C-PCM water, in PySCF, 4 runs (2 to 10 atoms): 7 to 126 s each on 4 vCPUs (AMD EPYC, Intel Xeon).", "search by a learned potential (OrbMol-v2) plus a model of solvation, 3 runs (2 to 9 atoms): 11 to 198 s each on 4 vCPUs (AMD EPYC, Intel Xeon).", "def2-TZVPD single points in PySCF, in four functionals in SMD water, and in ωB97M-V also in C-PCM and a vacuum, 14 runs (22 atoms): 410 to 635 s each on 8 vCPUs (AMD EPYC, Intel Xeon).", "def2-TZVPD single points in PySCF, in four functionals in SMD water, and in ωB97M-V also in C-PCM and a vacuum, 5 runs (2 to 12 atoms): 11 to 194 s each on 4 vCPUs (AMD EPYC, Intel Xeon)."]}